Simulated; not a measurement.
{"formula": "LaPtAu4", "space_group": "R3m", "property": "electric field gradients and quadrupole couplings", "method": {"name": "r²SCAN", "program": "dft", "known_error": "These runs use's own PAW data, which differ from the ground state's."}, "notes": ["The gradients are for atoms at rest. Vzz is the tensor's principal value of largest size. A coupling is the size of eQVzz/h, for the isotope's tabulated quadrupole moment Q (Stone, IAEA, INDC(NDS)-0833, 2021). A site's number counts its element's sites in the structure's order.", "Spin–orbit coupling is left out, which can move the gradients at and beside Pt and Au. In our tests it moved some heavy elements' by next to nothing, and Bi's in Bi₂Se₃ by over half.", "We haven't compared a gradient at Pt with measurement, so the known error doesn't cover it."], "caution": "Some of these results are doubtful; see the notes after them.", "structure": {"cell": {"a": 5.529, "c": 13.534}, "sites": [["La", "3a", 0, 0, 0], ["Pt", "3a", 0, 0, 0.3725], ["Au", "3a", 0, 0, 0.7478], ["Au", "9b", 0.1676, 0.8324, 0.2051]], "relaxed_in": "r²SCAN", "starting_structure": "a calculated one, made by putting other elements into a structure from the Materials Project or the Crystallography Open Database and relaxing it with the learned potential PET-OMat"}, "values": {"sites": {"La": {"Vzz_1e21_V_per_m2": 2.76, "asymmetry": 0.0, "isotope": "139La", "quadrupole_coupling_size_MHz": 13.7, "highest_NQR_line_MHz": 2.95}, "Pt": {"Vzz_1e21_V_per_m2": -21.1, "asymmetry": 0.0}, "Au1": {"Vzz_1e21_V_per_m2": 5.44, "asymmetry": 0.0, "Vzz_axis": "along c (towards a neighbouring La)", "isotope": "197Au", "quadrupole_coupling_size_MHz": 71.9, "highest_NQR_line_MHz": 35.9}, "Au2": {"Vzz_1e21_V_per_m2": -31.1, "asymmetry": 0.03, "Vzz_axis": "at 27° to its shortest bond (to Pt)", "isotope": "197Au", "quadrupole_coupling_size_MHz": 411, "highest_NQR_line_MHz": 206}}}, "ground_state": {"method": "r²SCAN", "program": "dft", "energy_above_hull_meV_per_atom": 11, "magnetic_order": "none"}, "notes_on_the_results": {"notes": ["By Löwdin's projections in the DFT code, Au1's d orbitals hold 9.76 electrons, and dxy + dx²−y² − (dxz + dyz)/2 − dz² is 0.00, with z along the axis of Vzz; Au2's d orbitals hold 9.66 electrons, and dxy + dx²−y² − (dxz + dyz)/2 − dz² is +0.04, with z along the axis of Vzz. These counts move charge from anions to cations, so they compare only between sites with like neighbours, and to about 0.03 electron. A positive imbalance makes Vzz more positive, but uneven p orbitals, which aren't counted, often outweigh it.", "The gradient at Pt is what is left of large parts that cancel.", "The gradient at Au1 and Au2 is less sure than the known error says. Those of linear gold(I) were 11 to 38% too small, and those of square-planar gold(III) up to 1.9 mm/s off, most of all where the measured one is near zero.", "At La and Pt, a coarser mesh of k-points may change the gradient by up to a quarter, or by 0.04 × 10²¹ V/m² where it is small."]}, "run_times": {"this_property": ["r²SCAN single point with electric field gradients (6 atoms, 15×15×15 k-mesh): 68 s on 4 vCPUs (Intel Xeon).", "r²SCAN single point with electric field gradients on a coarser k-mesh as a check (6 atoms, 12×12×12 k-mesh): 78 s on 4 vCPUs (Intel Xeon).", "r²SCAN single point (6 atoms, 9×9×9 k-mesh): 23 s on 4 vCPUs (AMD EPYC).", "Together these used 11 vCPU-minutes."]}}